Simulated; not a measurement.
{"formula": "La2Pd4CuSb3", "space_group": "P-4m2", "property": "Mössbauer parameters", "of": {"nucleus": "121Sb"}, "method": {"name": "r²SCAN", "program": "dft", "known_error": "In our tests its isomer shifts missed 16 measured ones by 0.5 mm/s on average, and its quadrupole couplings missed 83 measured ones of various elements, three of them Sb's, by 10% in the median."}, "notes": ["The parameters are for atoms at rest. Velocities are for the γ ray of 37.13 keV. The coupling is eQVzz, for the ground level's tabulated quadrupole moment Q of −543 mb (Stone, IAEA, INDC(NDS)-0833, 2021). A site's number counts its element's sites in the structure's order.", "The isomer shift is against InSb, from the density at the nucleus by a straight line that is fitted to the measured shifts of 16 sites. In our tests that line put InSb itself at +0.47 mm/s, and not at zero. How well it ranks similar crystals hasn't been tested.", "Spin–orbit coupling is left out, which can move the gradients at and beside Sb. In our tests it moved some heavy elements' by next to nothing, and Bi's in Bi₂Se₃ by over half."], "values": {"sites": {"Sb1": {"isomer_shift_mm_per_s": 1.78, "quadrupole_coupling_mm_per_s": 2.22, "Vzz_1e21_V_per_m2": -5.07, "asymmetry": 0, "Vzz_axis": "along c"}, "Sb2": {"isomer_shift_mm_per_s": 1.91, "quadrupole_coupling_mm_per_s": 2.08, "Vzz_1e21_V_per_m2": -4.74, "asymmetry": 0.73, "Vzz_axis": "at right angles to c"}}, "mean_isomer_shift_mm_per_s": 1.86}, "structure": {"cell": {"a": 4.552, "c": 10.465}, "sites": [["La", "2g", 0, 0.5, 0.249], ["Pd", "1a", 0, 0, 0], ["Pd", "1b", 0.5, 0.5, 0], ["Pd", "2g", 0, 0.5, 0.6167], ["Cu", "1c", 0.5, 0.5, 0.5], ["Sb", "1d", 0, 0, 0.5], ["Sb", "2g", 0, 0.5, 0.8645]], "relaxed_in": "r²SCAN", "starting_structure": "a calculated one from the Alexandria database"}, "ground_state": {"method": "r²SCAN", "program": "dft", "energy_above_hull_meV_per_atom": 16, "magnetic_order": "none"}, "notes_on_the_results": {"notes": ["By Löwdin's projections, Sb1's valence shell holds 1.53 s and 3.68 p electrons, of which the p orbital along the axis of Vzz holds 1.23 electrons, and the two across it 1.23 each on average; Sb2's valence shell holds 1.52 s and 3.63 p electrons, of which the p orbital along the axis of Vzz holds 1.24 electrons, and the two across it 1.19 each on average. These counts move charge from anions to cations, so they compare only between sites with like neighbours, and to about 0.03 electron. In our tests an imbalance of under 0.2 electron followed the gradient poorly. In a few test crystals an s electron was worth about −19 mm/s of shift, and a p electron +1."]}, "run_times": {"this_property": ["r²SCAN single point with electric field gradients (10 atoms, 1,800 k-points): 35 s on 16 vCPUs (AMD EPYC).", "r²SCAN single point with electric field gradients (10 atoms, 864 k-points): 70 s on 4 vCPUs (AMD EPYC).", "r²SCAN single point (10 atoms, 384 k-points): 54 s on 4 vCPUs (AMD EPYC).", "Together these used 18 vCPU-minutes."]}}